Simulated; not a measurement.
{"formula": "LiAg3O2", "space_group": "Ibam", "property": "effective masses", "method": {"name": "r²SCAN without spin–orbit coupling or phonons, as the bare bands' conductivity masses, averaged over each edge's carriers at 300 K", "program": "The DFT code and BoltzTraP2 26.3.1"}, "notes": ["A carrier's mass is the harmonic mean over directions.", "The distance to the next band is the least at one k-point, among the states within 0.1 eV of the edge.", "The remaining notes are on the crystal's structure and ground state.", "r²SCAN puts Cu's and Ag's filled d levels too high, so such a compound's gap is typically 0.8 to 1.5 eV too narrow, and can close."], "caution": "Some of these results are doubtful; see the notes after them.", "values": {"electron_mass_mₑ": 1.1, "electron_masses_by_direction_mₑ": {"along b": 1.1, "along a": 1.1, "along c": 1.3}, "electron_density_of_states_mass_mₑ": 1.1, "effective_density_of_conduction_states_at_300_K_per_cm3": 3.1e+19, "conduction_bottom_at": "Γ", "distance_to_the_next_conduction_band_eV": 0.6, "hole_mass_mₑ": 0.71, "hole_masses_by_direction_mₑ": {"along c": 0.38, "along a": 0.79, "along b": 3.2}, "hole_density_of_states_mass_mₑ": 0.91, "effective_density_of_valence_states_at_300_K_per_cm3": 2.2e+19, "valence_top_at": "Γ", "distance_to_the_next_valence_band_eV": 0.16}, "structure": {"cell": {"a": 5.963, "b": 9.948, "c": 5.657}, "sites": [["Li", "4a", 0, 0, 0.25], ["Ag", "4d", 0.5, 0, 0], ["Ag", "8e", 0.25, 0.25, 0.25], ["O", "8j", 0.1808, 0.0959, 0]], "relaxed_in": "r²SCAN", "starting_structure": "a measured one from the Crystallography Open Database"}, "ground_state": {"method": "r²SCAN", "program": "dft", "energy_above_hull_meV_per_atom": 0, "magnetic_order": "none"}, "notes_on_the_results": {"notes": ["The gap of these bands, 1.02 eV, is well under HSE06's with spin–orbit coupling, 1.83, so their edges may be other states than the real ones, or have other shapes."], "on_the_method": {"known_error": "These bands' gap is far from HSE06's, which our tests don't cover, and a light band's mass can then be off by a factor of two or more."}}, "run_times": {"this_property": ["r²SCAN single point with band energies (12 atoms, 72 k-points, bands at 58 k-points): 14 s on 4 vCPUs (AMD EPYC).", "r²SCAN single point with band energies, 5 runs (12 atoms, 72 k-points): from 11 s (bands at 189 k-points) to 14 s (bands at 320 k-points) on 16 vCPUs (AMD EPYC), summing to 60 s.", "BoltzTraP2, band interpolation and Boltzmann transport (12 atoms, 4 bands, 527 irreducible k-points): 19 s on 4 vCPUs (AMD EPYC).", "Together these used 18 vCPU-minutes."]}}